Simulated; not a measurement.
{"formula": "Ba3SrMg2Si4O14", "space_group": "Cm", "property": "dielectric response", "method": {"name": "r²SCAN perturbation theory, at 0 K", "program": "dft", "known_error": "In our tests against measurements, in r²SCAN, electronic permittivities of main-group and closed-shell compounds were typically 4% too high (65 crystals), and static ones under 20 were 4% off (85, mostly measured at room temperature)."}, "notes": ["The indices and the reflectance, at normal incidence, hold well below the gap and above the vibrations, and the polarisability is by Clausius and Mossotti's relation. A single permittivity is a mean over directions, and the single index and the reflectance follow from the mean electronic permittivity. The principal indices are listed lowest first, and the birefringence is their spread.", "Tensors have x along a and y in the plane of a and b, and a Born tensor is that of the atom at its site's listed position, with a row for each direction of the field. An element's sites are numbered in the structure's order.", "The listed frequencies are harmonic, at Γ and transverse, with each degenerate set given once. Stability away from Γ wasn't calculated.", "The static permittivity is for a cell that keeps its shape, so it leaves out any part from a piezoelectric strain.", "The remaining notes are on the crystal's structure and ground state.", "The gap in r²SCAN is typically 20 to 30% too narrow, by our tests."], "structure": {"cell": {"a": 11.496, "b": 11.617, "c": 5.345, "beta": 90.53}, "sites": [["Ba", "2a", 0, 0, 0], ["Ba", "4b", 0.1613, 0.3345, 0.9776], ["Sr", "2a", 0.3289, 0, 0.9949], ["Mg", "4b", 0.413, 0.2492, 0.4835], ["Si", "2a", 0.5185, 0, 0.4359], ["Si", "2a", 0.7974, 0, 0.4444], ["Si", "4b", 0.1694, 0.1354, 0.5338], ["O", "2a", 0.1695, 0, 0.6394], ["O", "2a", 0.5114, 0, 0.7358], ["O", "2a", 0.6583, 0, 0.3515], ["O", "2a", 0.8015, 0, 0.7447], ["O", "4b", 0.0522, 0.191, 0.6547], ["O", "4b", 0.173, 0.1354, 0.2332], ["O", "4b", 0.2819, 0.191, 0.6767], ["O", "4b", 0.3521, 0.3863, 0.3103], ["O", "4b", 0.4649, 0.1132, 0.2949]], "relaxed_in": "r²SCAN", "starting_structure": "a calculated one from the Materials Project"}, "values": {"static_permittivity": 7.84, "electronic_permittivity": 2.8, "ionic_permittivity": 5.05, "refractive_index": 1.67, "principal_refractive_indices": [1.662, 1.667, 1.689], "birefringence": 0.028, "reflectance_below_the_gap": 0.063, "electronic_polarisability_Å3_per_formula_unit": 31.9, "static_permittivity_tensor": [[7.96, 0, -0.03], [0, 8.3, 0], [-0.03, 0, 7.26]], "electronic_permittivity_tensor": [[2.76, 0, 0], [0, 2.78, 0], [0, 0, 2.85]], "born_charges_e": [{"site": "Ba1", "mean": 2.61, "tensor": [[2.96, 0, -0.16], [0, 2.14, 0], [-0.01, 0, 2.73]]}, {"site": "Ba2", "mean": 2.6, "tensor": [[2.16, 0.02, -0.01], [-0.02, 2.89, 0.21], [0, 0.07, 2.75]]}, {"site": "Sr", "mean": 2.44, "tensor": [[2.69, 0, 0.14], [0, 2.06, 0], [-0.01, 0, 2.58]]}, {"site": "Mg", "mean": 1.99, "tensor": [[2.2, -0.03, 0.01], [0, 2.19, 0.01], [0.03, 0, 1.58]]}, {"site": "Si1", "mean": 2.9, "tensor": [[2.91, 0, -0.02], [0, 2.69, 0], [0, 0, 3.1]]}, {"site": "Si2", "mean": 2.91, "tensor": [[2.86, 0, 0.02], [0, 2.67, 0], [-0.05, 0, 3.2]]}, {"site": "Si3", "mean": 2.9, "tensor": [[2.66, 0.02, 0.02], [0, 2.91, -0.03], [-0.06, 0.08, 3.13]]}, {"site": "O1", "mean": -1.94, "tensor": [[-1.29, 0, 0.05], [0, -2.89, 0], [0.06, 0, -1.65]]}, {"site": "O2", "mean": -1.84, "tensor": [[-1.7, 0, 0.09], [0, -1.45, 0], [0.02, 0, -2.38]]}, {"site": "O3", "mean": -1.96, "tensor": [[-2.91, 0, -0.02], [0, -1.31, 0], [0, 0, -1.66]]}, {"site": "O4", "mean": -1.89, "tensor": [[-1.77, 0, -0.1], [0, -1.46, 0], [-0.03, 0, -2.45]]}, {"site": "O5", "mean": -1.82, "tensor": [[-2.0, 0.11, 0.07], [0.2, -1.76, -0.17], [0.07, -0.13, -1.7]]}, {"site": "O6", "mean": -1.86, "tensor": [[-1.45, -0.05, -0.04], [-0.03, -1.75, 0.09], [-0.03, 0.03, -2.4]]}, {"site": "O7", "mean": -1.8, "tensor": [[-1.97, -0.11, -0.1], [-0.19, -1.73, -0.22], [-0.04, -0.16, -1.69]]}, {"site": "O8", "mean": -1.82, "tensor": [[-1.75, 0.19, 0.16], [0.11, -1.99, -0.12], [0.09, -0.09, -1.72]]}, {"site": "O9", "mean": -1.79, "tensor": [[-1.72, 0.22, -0.12], [0.13, -1.98, 0.15], [-0.05, 0.1, -1.68]]}], "infrared_active_frequencies_cm-1": [67, 82, 84, 96, 103, 110, 114, 121, 123, 137, 148, 154, 157, 161, 163, 183, 192, 192, 194, 199, 200, 204, 220, 225, 234, 248, 253, 284, 290, 300, 314, 320, 342, 347, 360, 376, 379, 419, 442, 447, 447, 457, 459, 462, 471, 485, 489, 543, 548, 570, 574, 577, 584, 632, 655, 826, 829, 890, 894, 900, 907, 912, 955, 963, 966, 974, 978, 987, 988], "permittivity_that_each_adds": [0.0, 0.03, 0.06, 0.01, 0.0, 0.02, 0.12, 0.68, 0.04, 0.62, 0.0, 0.41, 0.01, 0.05, 0.0, 0.43, 0.08, 0.46, 0.02, 0.0, 0.37, 0.0, 0.03, 0.06, 0.0, 0.0, 0.09, 0.0, 0.05, 0.0, 0.0, 0.0, 0.01, 0.03, 0.0, 0.11, 0.15, 0.0, 0.02, 0.18, 0.21, 0.01, 0.03, 0.01, 0.03, 0.02, 0.01, 0.01, 0.01, 0.0, 0.0, 0.01, 0.1, 0.0, 0.01, 0.05, 0.05, 0.0, 0.01, 0.01, 0.06, 0.07, 0.01, 0.01, 0.0, 0.13, 0.02, 0.01, 0.01], "other_optical_frequencies_cm-1": [], "highest_polar_longitudinal_frequency_cm-1": 1059}, "ground_state": {"method": "r²SCAN", "program": "dft", "energy_above_hull_meV_per_atom": 1, "magnetic_order": "none"}, "notes_on_the_results": {"notes": ["Of the 5.05 that the ions add to the mean permittivity, 0.68 comes from the vibration at 121 cm⁻¹ (kinetic energy 46% O, 16% Ba, 15% Sr and 14% Si), 0.62 from that at 137 cm⁻¹ (44% O, 31% Ba and 11% Si) and 0.46 from that at 192 cm⁻¹ (64% O, 19% Si and 14% Ba). The lowest vibration that adds 0.1 or more is at 114 cm⁻¹ (69% Ba and 18% Sr), and adds 0.12. The polar vibrations' mean frequency, weighted by what each adds and taken over inverse squares, is 176 cm⁻¹. That leaves out those under 103 cm⁻¹, which together add only 0.10.", "The lowest optical vibration's kinetic energy is 77% Ba and 18% Sr, and the highest one's 79% O and 20% Si."]}, "run_times": {"this_property": ["r²SCAN DFPT Γ-point phonons, permittivity and Born charges with their ground state (24 atoms, 24 k-points, further k-points of its own for the field's response): 73 s on 16 vCPUs (AMD EPYC)."]}}